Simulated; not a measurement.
{"formula": "LaCu2Al4", "space_group": "Pnma", "property": "plasma frequency and Fermi velocity", "method": {"name": "r²SCAN", "program": "The DFT code and BoltzTraP2 26.3.1", "known_error": "In our tests on 28 metals, its plasma frequencies missed the measured ones by 13% in the median and were mostly too high, most of all in the magnets Fe and FeSn, at 1.7 and 2.6 times the measured."}, "notes": ["BoltzTraP2 interpolated the bands from 3564 irreducible k-points. The sums over the Fermi surface are at 300 K, without spin–orbit coupling. The plasma frequency is Drude's, unscreened. All electrons are taken to have one mean free path λ, which isn't calculated. Correlations that make electrons heavier are left out."], "values": {"plasma_frequency_eV": 3.43, "rms_fermi_velocity_1e5_m_per_s": 5.44, "resistivity_times_mean_free_path_1e-16_ohm_m2": 23.9, "lowest_plasma_frequency_eV": 2.7, "highest_plasma_frequency_eV": 4.28, "resistivity_times_mean_free_path_along_best_axis_1e-16_ohm_m2": 15.8, "resistivity_times_mean_free_path_along_worst_axis_1e-16_ohm_m2": 35.8}, "structure": {"cell": {"a": 16.992, "b": 4.114, "c": 7.108}, "sites": [["La", "4c", 0.1154, 0.25, 0.0073], ["Cu", "4c", 0.2387, 0.25, 0.5243], ["Cu", "4c", 0.4603, 0.25, 0.8308], ["Al", "4c", 0.0969, 0.25, 0.5022], ["Al", "4c", 0.3008, 0.25, 0.2085], ["Al", "4c", 0.3092, 0.25, 0.8308], ["Al", "4c", 0.4627, 0.25, 0.2152]], "relaxed_in": "r²SCAN", "starting_structure": "a calculated one from the Alexandria database"}, "ground_state": {"method": "r²SCAN", "program": "dft", "energy_above_hull_meV_per_atom": 16, "magnetic_order": "none"}, "notes_on_the_results": {"notes": ["The plasma frequency is 4.28 eV along b, 3.11 along a and 2.70 along c, with a root mean square of 3.43. On their own k-mesh, these sums have 0.27 states per eV and atom at the Fermi level.", "The resistivity times λ is 15.8 × 10⁻¹⁶ Ω m² along b, 29.0 along a and 35.8 along c, with a harmonic mean of 23.9."]}, "run_times": {"this_property": ["r²SCAN single point with band energies, 18 runs (28 atoms, 100 k-points): from 22 s (bands at 42 k-points) to 2.1 min (bands at 450 k-points) on 16 vCPUs, summing to 20 min.", "BoltzTraP2, band interpolation and Boltzmann transport, 5 runs (28 atoms, 12 bands): from 2 s (88 irreducible k-points) to 11 s (1,350 irreducible k-points) on 4 vCPUs (Intel Xeon), summing to 24 s.", "BoltzTraP2, band interpolation and Boltzmann transport (28 atoms, 12 bands, 3,564 irreducible k-points): 46 s on 32 vCPUs (Intel Xeon).", "Together these used 5.9 vCPU-hours."]}}